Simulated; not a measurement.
{"material": "amorphous Ga₀.₈Y₀.₂O₁.₅ on 4H-SiC", "family": "amorphous insulators on GaN and silicon carbide", "design": {"channel": "4H-SiC", "host": "Ga", "guest": "Y", "share": 0.2, "nitrogen": 0}, "what": "one periodic stack of amorphous Ga₀.₈Y₀.₂O₁.₅ and 4H-SiC(0001), with two interfaces", "formula": "Ga35Y9C120H24O78Si120", "method": "Quenched from the melt with the learned potential PET-MAD, and partly relaxed in r²SCAN with the channel's inner planes held. The barriers use this stack's line-up, HSE06 edges for the channel, and dielectric-dependent PBE0 edges for the vibrating glass. The channel is two mirrored halves, whose backs are capped with hydrogen and face each other across a gap.", "check_against_measurements": {"summary": "Barriers for holes were compared with 18 photoemission values from three groups, mostly of simple oxides on GaN. A change of insulator within one group's values was 0.63 eV off, against 1.03 eV for predicting no change, but among the metal oxides alone it was hardly better than predicting no change. Barriers for electrons failed the same check (1.6 eV off, no better than no change), and oxynitrides, the interface's own dipole and the other properties are unchecked.", "properties": {"barrier for holes": {"bar": "missed, with an error in a change of 0.63 eV, where 0.5 was allowed and predicting no change gives 1.03", "least_change_taken_as_resolved": "0.65 eV"}}, "failed": {"barrier for electrons": "an error in a change of 1.63 eV, against a bar of 0.50 and 1.60 for predicting no change"}}, "known_limit": "Against 12 measured cases on GaN and SiC, ten of this method's conduction edges were within about 0.8 eV, as often high as low. MgO's was about 3 eV too low, and that of an oxide of Al and Ti 1.5 eV too high. So a change in the barrier for electrons between insulators was no better than predicting none.", "caveats": ["By our own rule, a cell is partly crystallised if its cations' strongest Bragg peak is over half a perfect crystal's. Glassy ones have 0.15 to 0.4 of it, and some lie between.", "The hybrid's gaps of these glasses can miss those of real films by about 2 eV either way. Silica's is 9.9 eV against a measured 8.9 (Afanas'ev and Stesmans, 2000), and MgO's barriers on GaN are 2.3 eV for holes and 0.1 for electrons, against a measured 1.2 and 2.8 (Supardan and colleagues, 2019)."], "quench_ps": 13.8, "partly_crystallised": false, "strongest_bragg_peak_of_the_cations": 0.214, "barriers_ev": {"electrons": -0.465, "holes": 2.234}, "r2scan_gap_at_one_k_point_ev": 2.186, "largest_force_left_ev_angstrom": 0.03, "structure_from_learned_potential": {"lattice_angstrom": [[9.228, 5.328, 0.0], [-9.228, 5.328, 0.0], [0.0, 0.0, 45.087]], "sites_fractional": [["Si", 0.9974, 0.501, 0.6088], ["Si", 0.1653, 0.8312, 0.6071], ["Si", 0.9988, 0.9969, 0.6041], ["Si", 0.1643, 0.3335, 0.6081], ["Si", 0.3296, 0.6647, 0.6096], ["Si", 0.3326, 0.1674, 0.6053], ["Si", 0.4938, 0.4957, 0.61], ["Si", 0.661, 0.8275, 0.6086], ["Si", 0.5034, 0.0019, 0.6078], ["Si", 0.6683, 0.3342, 0.6077], ["Si", 0.8301, 0.6664, 0.6079], ["Si", 0.8342, 0.1639, 0.609], ["C", 0.1649, 0.6645, 0.5943], ["C", 0.3345, 0.9997, 0.5938], ["C", 0.165, 0.1678, 0.5925], ["C", 0.3309, 0.4995, 0.5945], ["C", 0.4973, 0.8315, 0.5946], ["C", 0.5011, 0.3339, 0.5941], ["C", 0.662, 0.6631, 0.5946], ["C", 0.8294, 0.997, 0.5943], ["C", 0.6701, 0.168, 0.5943], ["C", 0.8325, 0.5012, 0.594], ["C", 0.998, 0.8299, 0.5927], ["C", 0.9972, 0.3325, 0.595], ["Si", 0.1664, 0.666, 0.5523], ["Si", 0.3338, 0.9997, 0.5519], ["Si", 0.1666, 0.1675, 0.5512], ["Si", 0.3331, 0.5002, 0.5526], ["Si", 0.4991, 0.8325, 0.5525], ["Si", 0.5006, 0.3341, 0.5521], ["Si", 0.6653, 0.6657, 0.5525], ["Si", 0.8319, 0.9995, 0.552], ["Si", 0.6677, 0.1671, 0.5521], ["Si", 0.8334, 0.5005, 0.5521], ["Si", 0.9995, 0.8321, 0.5514], ["Si", 0.9994, 0.3333, 0.5525], ["C", 0.1667, 0.5, 0.5381], ["C", 0.3333, 0.8333, 0.5381], ["C", 0.1667, 1.0, 0.5381], ["C", 0.3333, 0.3333, 0.5381], ["C", 0.5, 0.6667, 0.5381], ["C", 0.5, 0.1667, 0.5381], ["C", 0.6667, 0.5, 0.5381], ["C", 0.8333, 0.8333, 0.5381], ["C", 0.6667, 1.0, 0.5381], ["C", 0.8333, 0.3333, 0.5381], ["C", 0.0, 0.6667, 0.5381], ["C", 0.0, 0.1667, 0.5381], ["Si", 0.1667, 0.5, 0.4961], ["Si", 0.3333, 0.8333, 0.4961], ["Si", 0.1667, 1.0, 0.4961], ["Si", 0.3333, 0.3333, 0.4961], ["Si", 0.5, 0.6667, 0.4961], ["Si", 0.5, 0.1667, 0.4961], ["Si", 0.6667, 0.5, 0.4961], ["Si", 0.8333, 0.8333, 0.4961], ["Si", 0.6667, 1.0, 0.4961], ["Si", 0.8333, 0.3333, 0.4961], ["Si", 0.0, 0.6667, 0.4961], ["Si", 0.0, 0.1667, 0.4961], ["C", 0.1667, 0.6667, 0.4821], ["C", 0.3333, 0.0, 0.4821], ["C", 0.1667, 0.1667, 0.4821], ["C", 0.3333, 0.5, 0.4821], ["C", 0.5, 0.8333, 0.4821], ["C", 0.5, 0.3333, 0.4821], ["C", 0.6667, 0.6667, 0.4821], ["C", 0.8333, 0.0, 0.4821], ["C", 0.6667, 0.1667, 0.4821], ["C", 0.8333, 0.5, 0.4821], ["C", 0.0, 0.8333, 0.4821], ["C", 0.0, 0.3333, 0.4821], ["Si", 0.1667, 0.6667, 0.4403], ["Si", 0.3333, 0.0, 0.4403], ["Si", 0.1667, 0.1667, 0.4403], ["Si", 0.3333, 0.5, 0.4403], ["Si", 0.5, 0.8333, 0.4403], ["Si", 0.5, 0.3333, 0.4403], ["Si", 0.6667, 0.6667, 0.4403], ["Si", 0.8333, 0.0, 0.4403], ["Si", 0.6667, 0.1667, 0.4403], ["Si", 0.8333, 0.5, 0.4403], ["Si", 0.0, 0.8333, 0.4403], ["Si", 0.0, 0.3333, 0.4403], ["C", 1.0, 0.5, 0.4264], ["C", 0.1667, 0.8333, 0.4264], ["C", 0.0, 0.0, 0.4264], ["C", 0.1667, 0.3333, 0.4264], ["C", 0.3333, 0.6667, 0.4264], ["C", 0.3333, 0.1667, 0.4264], ["C", 0.5, 0.5, 0.4264], ["C", 0.6667, 0.8333, 0.4264], ["C", 0.5, 1.0, 0.4264], ["C", 0.6667, 0.3333, 0.4264], ["C", 0.8333, 0.6667, 0.4264], ["C", 0.8333, 0.1667, 0.4264], ["Si", 1.0, 0.5, 0.3844], ["Si", 0.1667, 0.8333, 0.3844], ["Si", 0.0, 0.0, 0.3844], ["Si", 0.1667, 0.3333, 0.3844], ["Si", 0.3333, 0.6667, 0.3844], ["Si", 0.3333, 0.1667, 0.3844], ["Si", 0.5, 0.5, 0.3844], ["Si", 0.6667, 0.8333, 0.3844], ["Si", 0.5, 1.0, 0.3844], ["Si", 0.6667, 0.3333, 0.3844], ["Si", 0.8333, 0.6667, 0.3844], ["Si", 0.8333, 0.1667, 0.3844], ["C", 0.1667, 0.6667, 0.3704], ["C", 0.3333, 0.0, 0.3704], ["C", 0.1667, 0.1667, 0.3704], ["C", 0.3333, 0.5, 0.3704], ["C", 0.5, 0.8333, 0.3704], ["C", 0.5, 0.3333, 0.3704], ["C", 0.6667, 0.6667, 0.3704], ["C", 0.8333, 0.0, 0.3704], ["C", 0.6667, 0.1667, 0.3704], ["C", 0.8333, 0.5, 0.3704], ["C", 0.0, 0.8333, 0.3704], ["C", 0.0, 0.3333, 0.3704], ["H", 0.1667, 0.6667, 0.3467], ["H", 0.3333, 0.0, 0.3467], ["H", 0.1667, 0.1667, 0.3467], ["H", 0.3333, 0.5, 0.3467], ["H", 0.5, 0.8333, 0.3467], ["H", 0.5, 0.3333, 0.3467], ["H", 0.6667, 0.6667, 0.3467], ["H", 0.8333, 0.0, 0.3467], ["H", 0.6667, 0.1667, 0.3467], ["H", 0.8333, 0.5, 0.3467], ["H", 0.0, 0.8333, 0.3467], ["H", 0.0, 0.3333, 0.3467], ["Si", 0.0028, 0.5075, 0.0002], ["Si", 0.1687, 0.8396, 1.0], ["Si", 0.9996, 0.0035, 0.9991], ["Si", 0.1682, 0.3413, 0.9998], ["Si", 0.3349, 0.6723, 0.9997], ["Si", 0.3359, 0.1795, 0.9981], ["Si", 0.5073, 0.508, 0.9991], ["Si", 0.6716, 0.8398, 0.9989], ["Si", 0.4999, 0.0067, 0.9982], ["Si", 0.6703, 0.3392, 0.9991], ["Si", 0.8359, 0.6721, 0.003], ["Si", 0.8392, 0.1724, 0.9985], ["C", 0.1695, 0.673, 0.0143], ["C", 0.3345, 0.0085, 0.0125], ["C", 0.1673, 0.1729, 0.0128], ["C", 0.3372, 0.506, 0.013], ["C", 0.5021, 0.8396, 0.0123], ["C", 0.503, 0.3397, 0.0136], ["C", 0.669, 0.6729, 0.0146], ["C", 0.8354, 0.0051, 0.0138], ["C", 0.6691, 0.1698, 0.0124], ["C", 0.8362, 0.504, 0.0144], ["C", 0.0041, 0.8398, 0.0143], ["C", 0.0026, 0.3406, 0.0136], ["Si", 0.1671, 0.6677, 0.0559], ["Si", 0.3337, 0.0019, 0.0551], ["Si", 0.1668, 0.1678, 0.0552], ["Si", 0.3341, 0.5009, 0.0554], ["Si", 0.5005, 0.8347, 0.0551], ["Si", 0.5003, 0.3343, 0.0554], ["Si", 0.6666, 0.6676, 0.0561], ["Si", 0.8335, 0.0008, 0.0554], ["Si", 0.6668, 0.1666, 0.055], ["Si", 0.8336, 0.5, 0.0561], ["Si", 0.0012, 0.8349, 0.056], ["Si", 0.0003, 0.3344, 0.0556], ["C", 0.1667, 0.5, 0.0697], ["C", 0.3333, 0.8333, 0.0697], ["C", 0.1667, 1.0, 0.0697], ["C", 0.3333, 0.3333, 0.0697], ["C", 0.5, 0.6667, 0.0697], ["C", 0.5, 0.1667, 0.0697], ["C", 0.6667, 0.5, 0.0697], ["C", 0.8333, 0.8333, 0.0697], ["C", 0.6667, 1.0, 0.0697], ["C", 0.8333, 0.3333, 0.0697], ["C", 0.0, 0.6667, 0.0697], ["C", 0.0, 0.1667, 0.0697], ["Si", 0.1667, 0.5, 0.1117], ["Si", 0.3333, 0.8333, 0.1117], ["Si", 0.1667, 1.0, 0.1117], ["Si", 0.3333, 0.3333, 0.1117], ["Si", 0.5, 0.6667, 0.1117], ["Si", 0.5, 0.1667, 0.1117], ["Si", 0.6667, 0.5, 0.1117], ["Si", 0.8333, 0.8333, 0.1117], ["Si", 0.6667, 1.0, 0.1117], ["Si", 0.8333, 0.3333, 0.1117], ["Si", 0.0, 0.6667, 0.1117], ["Si", 0.0, 0.1667, 0.1117], ["C", 0.1667, 0.6667, 0.1257], ["C", 0.3333, 0.0, 0.1257], ["C", 0.1667, 0.1667, 0.1257], ["C", 0.3333, 0.5, 0.1257], ["C", 0.5, 0.8333, 0.1257], ["C", 0.5, 0.3333, 0.1257], ["C", 0.6667, 0.6667, 0.1257], ["C", 0.8333, 0.0, 0.1257], ["C", 0.6667, 0.1667, 0.1257], ["C", 0.8333, 0.5, 0.1257], ["C", 0.0, 0.8333, 0.1257], ["C", 0.0, 0.3333, 0.1257], ["Si", 0.1667, 0.6667, 0.1675], ["Si", 0.3333, 0.0, 0.1675], ["Si", 0.1667, 0.1667, 0.1675], ["Si", 0.3333, 0.5, 0.1675], ["Si", 0.5, 0.8333, 0.1675], ["Si", 0.5, 0.3333, 0.1675], ["Si", 0.6667, 0.6667, 0.1675], ["Si", 0.8333, 0.0, 0.1675], ["Si", 0.6667, 0.1667, 0.1675], ["Si", 0.8333, 0.5, 0.1675], ["Si", 0.0, 0.8333, 0.1675], ["Si", 0.0, 0.3333, 0.1675], ["C", 1.0, 0.5, 0.1814], ["C", 0.1667, 0.8333, 0.1814], ["C", 0.0, 0.0, 0.1814], ["C", 0.1667, 0.3333, 0.1814], ["C", 0.3333, 0.6667, 0.1814], ["C", 0.3333, 0.1667, 0.1814], ["C", 0.5, 0.5, 0.1814], ["C", 0.6667, 0.8333, 0.1814], ["C", 0.5, 1.0, 0.1814], ["C", 0.6667, 0.3333, 0.1814], ["C", 0.8333, 0.6667, 0.1814], ["C", 0.8333, 0.1667, 0.1814], ["Si", 1.0, 0.5, 0.2234], ["Si", 0.1667, 0.8333, 0.2234], ["Si", 0.0, 0.0, 0.2234], ["Si", 0.1667, 0.3333, 0.2234], ["Si", 0.3333, 0.6667, 0.2234], ["Si", 0.3333, 0.1667, 0.2234], ["Si", 0.5, 0.5, 0.2234], ["Si", 0.6667, 0.8333, 0.2234], ["Si", 0.5, 1.0, 0.2234], ["Si", 0.6667, 0.3333, 0.2234], ["Si", 0.8333, 0.6667, 0.2234], ["Si", 0.8333, 0.1667, 0.2234], ["C", 0.1667, 0.6667, 0.2374], ["C", 0.3333, 0.0, 0.2374], ["C", 0.1667, 0.1667, 0.2374], ["C", 0.3333, 0.5, 0.2374], ["C", 0.5, 0.8333, 0.2374], ["C", 0.5, 0.3333, 0.2374], ["C", 0.6667, 0.6667, 0.2374], ["C", 0.8333, 0.0, 0.2374], ["C", 0.6667, 0.1667, 0.2374], ["C", 0.8333, 0.5, 0.2374], ["C", 0.0, 0.8333, 0.2374], ["C", 0.0, 0.3333, 0.2374], ["H", 0.1667, 0.6667, 0.2611], ["H", 0.3333, 0.0, 0.2611], ["H", 0.1667, 0.1667, 0.2611], ["H", 0.3333, 0.5, 0.2611], ["H", 0.5, 0.8333, 0.2611], ["H", 0.5, 0.3333, 0.2611], ["H", 0.6667, 0.6667, 0.2611], ["H", 0.8333, 0.0, 0.2611], ["H", 0.6667, 0.1667, 0.2611], ["H", 0.8333, 0.5, 0.2611], ["H", 0.0, 0.8333, 0.2611], ["H", 0.0, 0.3333, 0.2611], ["O", 0.1633, 0.84, 0.643], ["Ga", 0.8391, 0.3462, 0.7354], ["O", 0.627, 0.7146, 0.9078], ["O", 0.0268, 0.424, 0.9073], ["O", 0.8206, 0.3471, 0.6926], ["O", 0.4351, 0.9531, 0.7701], ["O", 0.4674, 0.8959, 0.9061], ["O", 0.1773, 0.9948, 0.7997], ["O", 0.7825, 0.7405, 0.7475], ["O", 0.9651, 0.0924, 0.8077], ["O", 0.2791, 0.7194, 0.7054], ["O", 0.4558, 0.362, 0.9085], ["O", 0.0545, 0.6788, 0.8058], ["Ga", 0.9545, 0.1097, 0.9389], ["Y", 0.2269, 0.3647, 0.7512], ["Ga", 0.9978, 0.6753, 0.9432], ["O", 0.2396, 0.3296, 0.802], ["O", 0.3251, 0.5924, 0.766], ["Ga", 0.1577, 0.0519, 0.723], ["O", 0.0723, 0.1217, 0.748], ["O", 0.1705, 0.3537, 0.9627], ["Ga", 0.6427, 0.8953, 0.9003], ["O", 0.1275, 0.1802, 0.9149], ["O", 0.6853, 0.3367, 0.6444], ["Ga", 0.4902, 0.1828, 0.7159], ["Ga", 0.846, 0.5911, 0.7985], ["Ga", 0.7285, 0.742, 0.6748], ["Y", 0.5566, 0.6904, 0.7537], ["O", 0.8214, 0.6615, 0.6446], ["O", 0.8102, 0.076, 0.9088], ["O", 0.0731, 0.8448, 0.7378], ["Ga", 0.9032, 0.2073, 0.7904], ["Ga", 0.6843, 0.1867, 0.668], ["O", 0.7746, 0.419, 0.8198], ["Ga", 0.566, 0.3858, 0.7705], ["O", 0.1303, 0.1351, 0.6857], ["O", 0.4566, 0.3023, 0.6911], ["Ga", 0.627, 0.0178, 0.7742], ["O", 0.2517, 0.9854, 0.6942], ["Ga", 0.1709, 0.0012, 0.6593], ["O", 0.343, 0.2049, 0.9616], ["Ga", 0.3772, 0.9507, 0.8761], ["O", 0.8607, 0.18, 0.9627], ["Ga", 0.7977, 0.5255, 0.8869], ["O", 0.9953, 0.9978, 0.9631], ["O", 0.1769, 0.6934, 0.9173], ["Y", 0.9322, 0.9241, 0.7742], ["Ga", 0.949, 0.4288, 0.834], ["O", 0.0009, 0.9887, 0.6404], ["Ga", 0.354, 0.0633, 0.7798], ["O", 0.2965, 0.4292, 0.6988], ["Ga", 0.1335, 0.6125, 0.8787], ["Y", 0.4791, 0.8335, 0.6772], ["O", 0.014, 0.5238, 0.9633], ["Ga", 0.8566, 0.2697, 0.8969], ["O", 0.8425, 0.9181, 0.6929], ["O", 0.3231, 0.6664, 0.6459], ["O", 0.2843, 0.2638, 0.8538], ["O", 0.638, 0.3051, 0.743], ["Ga", 0.1667, 0.5096, 0.9376], ["O", 0.3125, 0.4961, 0.915], ["O", 0.9541, 0.5661, 0.863], ["O", 0.147, 0.4951, 0.8486], ["Ga", 0.1641, 0.7981, 0.7064], ["Ga", 0.3083, 0.3143, 0.6668], ["O", 0.5274, 0.0894, 0.8534], ["Ga", 0.5094, 0.4894, 0.7035], ["O", 0.8404, 0.6766, 0.9668], ["O", 0.5215, 0.5207, 0.9626], ["O", 0.1582, 0.3301, 0.6447], ["O", 0.8349, 0.1524, 0.6475], ["O", 0.9867, 0.6423, 0.6963], ["Ga", 0.9411, 0.0732, 0.6696], ["O", 0.6652, 0.9029, 0.8584], ["O", 0.7207, 0.5743, 0.6956], ["Ga", 0.4764, 0.5334, 0.8918], ["O", 0.2222, 0.8028, 0.8573], ["Ga", 0.1991, 0.1168, 0.8845], ["O", 0.0932, 0.9914, 0.8535], ["O", 0.8849, 0.5395, 0.7566], ["O", 0.4739, 0.4778, 0.6457], ["O", 0.4791, 0.0034, 0.9613], ["Y", 0.6669, 0.7151, 0.834], ["Ga", 0.3389, 0.834, 0.9411], ["Y", 0.561, 0.3125, 0.8426], ["O", 0.8866, 0.7758, 0.8161], ["O", 0.6415, 0.5511, 0.795], ["O", 0.6569, 0.5352, 0.8644], ["O", 0.6718, 0.3394, 0.9637], ["Ga", 0.6931, 0.0773, 0.8448], ["O", 0.99, 0.5035, 0.6451], ["Ga", 0.8351, 0.5121, 0.6688], ["O", 0.4436, 0.5762, 0.8525], ["Y", 0.5228, 0.2144, 0.9305], ["O", 0.8692, 0.6633, 0.9149], ["O", 0.0091, 0.4015, 0.7953], ["Y", 0.1391, 0.5007, 0.6833], ["Ga", 0.2718, 0.4315, 0.8373], ["O", 0.5573, 0.6915, 0.7011], ["O", 0.3272, 0.0616, 0.8993], ["O", 0.4741, 0.4537, 0.7451], ["Ga", 0.0895, 0.8342, 0.8316], ["O", 0.6743, 0.8729, 0.7833], ["O", 0.3238, 0.6738, 0.9628], ["Ga", 0.1538, 0.1417, 0.8215], ["O", 0.7109, 0.3238, 0.8964], ["O", 0.7157, 0.1334, 0.8066], ["Ga", 0.688, 0.6793, 0.9451], ["O", 0.3388, 0.1363, 0.743], ["Y", 0.1332, 0.6074, 0.7683], ["Ga", 0.8736, 0.6628, 0.7275], ["O", 0.053, 0.4279, 0.7321], ["O", 0.5279, 0.0152, 0.6438], ["O", 0.8613, 0.2463, 0.856], ["O", 0.6527, 0.8176, 0.6451], ["O", 0.3183, 0.1673, 0.6415], ["O", 0.8006, 0.1648, 0.7534], ["O", 0.4685, 0.2402, 0.7983], ["Ga", 0.3022, 0.331, 0.9357], ["O", 0.1661, 0.8308, 0.9627], ["O", 0.5628, 0.0726, 0.6987], ["O", 0.6799, 0.8338, 0.9627]]}, "structure_after_r2scan": {"lattice_angstrom": [[9.228, 5.328, 0.0], [-9.228, 5.328, 0.0], [0.0, 0.0, 45.087]], "sites_fractional": [["Si", 0.9968, 0.4984, 0.6088], ["Si", 0.1642, 0.8289, 0.6074], ["Si", 0.998, 0.9946, 0.6043], ["Si", 0.1637, 0.3313, 0.6083], ["Si", 0.3284, 0.6622, 0.6096], ["Si", 0.3315, 0.1647, 0.6055], ["Si", 0.4934, 0.4932, 0.61], ["Si", 0.6606, 0.8254, 0.6087], ["Si", 0.5021, 0.9994, 0.6079], ["Si", 0.6671, 0.3312, 0.6078], ["Si", 0.8293, 0.6639, 0.608], ["Si", 0.8335, 0.1609, 0.6092], ["C", 0.164, 0.6627, 0.5944], ["C", 0.3334, 0.9975, 0.5939], ["C", 0.1642, 0.1656, 0.5928], ["C", 0.3305, 0.4974, 0.5947], ["C", 0.4966, 0.8295, 0.5948], ["C", 0.5001, 0.3313, 0.5943], ["C", 0.6617, 0.6611, 0.5948], ["C", 0.829, 0.9948, 0.5944], ["C", 0.6691, 0.1654, 0.5945], ["C", 0.8316, 0.4987, 0.5942], ["C", 0.9972, 0.8278, 0.5929], ["C", 0.9966, 0.3301, 0.5952], ["Si", 0.1662, 0.6657, 0.5524], ["Si", 0.3336, 0.9993, 0.552], ["Si", 0.1664, 0.1672, 0.5514], ["Si", 0.333, 0.4998, 0.5526], ["Si", 0.499, 0.8321, 0.5525], ["Si", 0.5005, 0.3336, 0.5521], ["Si", 0.6652, 0.6653, 0.5525], ["Si", 0.8319, 0.9992, 0.552], ["Si", 0.6677, 0.1667, 0.5522], ["Si", 0.8332, 0.5001, 0.5522], ["Si", 0.9993, 0.8316, 0.5515], ["Si", 0.9992, 0.3327, 0.5525], ["C", 0.1667, 0.5, 0.5381], ["C", 0.3333, 0.8333, 0.5381], ["C", 0.1667, 1.0, 0.5381], ["C", 0.3333, 0.3333, 0.5381], ["C", 0.5, 0.6667, 0.5381], ["C", 0.5, 0.1667, 0.5381], ["C", 0.6667, 0.5, 0.5381], ["C", 0.8333, 0.8333, 0.5381], ["C", 0.6667, 1.0, 0.5381], ["C", 0.8333, 0.3333, 0.5381], ["C", 0.0, 0.6667, 0.5381], ["C", 0.0, 0.1667, 0.5381], ["Si", 0.1667, 0.5, 0.4961], ["Si", 0.3333, 0.8333, 0.4961], ["Si", 0.1667, 1.0, 0.4961], ["Si", 0.3333, 0.3333, 0.4961], ["Si", 0.5, 0.6667, 0.4961], ["Si", 0.5, 0.1667, 0.4961], ["Si", 0.6667, 0.5, 0.4961], ["Si", 0.8333, 0.8333, 0.4961], ["Si", 0.6667, 1.0, 0.4961], ["Si", 0.8333, 0.3333, 0.4961], ["Si", 0.0, 0.6667, 0.4961], ["Si", 0.0, 0.1667, 0.4961], ["C", 0.1667, 0.6667, 0.4821], ["C", 0.3333, 0.0, 0.4821], ["C", 0.1667, 0.1667, 0.4821], ["C", 0.3333, 0.5, 0.4821], ["C", 0.5, 0.8333, 0.4821], ["C", 0.5, 0.3333, 0.4821], ["C", 0.6667, 0.6667, 0.4821], ["C", 0.8333, 0.0, 0.4821], ["C", 0.6667, 0.1667, 0.4821], ["C", 0.8333, 0.5, 0.4821], ["C", 0.0, 0.8333, 0.4821], ["C", 0.0, 0.3333, 0.4821], ["Si", 0.1667, 0.6667, 0.4403], ["Si", 0.3333, 0.0, 0.4403], ["Si", 0.1667, 0.1667, 0.4403], ["Si", 0.3333, 0.5, 0.4403], ["Si", 0.5, 0.8333, 0.4403], ["Si", 0.5, 0.3333, 0.4403], ["Si", 0.6667, 0.6667, 0.4403], ["Si", 0.8333, 0.0, 0.4403], ["Si", 0.6667, 0.1667, 0.4403], ["Si", 0.8333, 0.5, 0.4403], ["Si", 0.0, 0.8333, 0.4403], ["Si", 0.0, 0.3333, 0.4403], ["C", 1.0, 0.5, 0.4264], ["C", 0.1667, 0.8333, 0.4264], ["C", 0.0, 0.0, 0.4264], ["C", 0.1667, 0.3333, 0.4264], ["C", 0.3333, 0.6667, 0.4264], ["C", 0.3333, 0.1667, 0.4264], ["C", 0.5, 0.5, 0.4264], ["C", 0.6667, 0.8333, 0.4264], ["C", 0.5, 1.0, 0.4264], ["C", 0.6667, 0.3333, 0.4264], ["C", 0.8333, 0.6667, 0.4264], ["C", 0.8333, 0.1667, 0.4264], ["Si", 1.0, 0.5, 0.3844], ["Si", 0.1667, 0.8333, 0.3844], ["Si", 0.0, 0.0, 0.3844], ["Si", 0.1667, 0.3333, 0.3844], ["Si", 0.3333, 0.6667, 0.3844], ["Si", 0.3333, 0.1667, 0.3844], ["Si", 0.5, 0.5, 0.3844], ["Si", 0.6667, 0.8333, 0.3844], ["Si", 0.5, 1.0, 0.3844], ["Si", 0.6667, 0.3333, 0.3844], ["Si", 0.8333, 0.6667, 0.3844], ["Si", 0.8333, 0.1667, 0.3844], ["C", 0.1667, 0.6667, 0.3704], ["C", 0.3333, 0.0, 0.3704], ["C", 0.1667, 0.1667, 0.3704], ["C", 0.3333, 0.5, 0.3704], ["C", 0.5, 0.8333, 0.3704], ["C", 0.5, 0.3333, 0.3704], ["C", 0.6667, 0.6667, 0.3704], ["C", 0.8333, 0.0, 0.3704], ["C", 0.6667, 0.1667, 0.3704], ["C", 0.8333, 0.5, 0.3704], ["C", 0.0, 0.8333, 0.3704], ["C", 0.0, 0.3333, 0.3704], ["H", 0.1667, 0.6667, 0.3467], ["H", 0.3333, 0.0, 0.3467], ["H", 0.1667, 0.1667, 0.3467], ["H", 0.3333, 0.5, 0.3467], ["H", 0.5, 0.8333, 0.3467], ["H", 0.5, 0.3333, 0.3467], ["H", 0.6667, 0.6667, 0.3467], ["H", 0.8333, 0.0, 0.3467], ["H", 0.6667, 0.1667, 0.3467], ["H", 0.8333, 0.5, 0.3467], ["H", 0.0, 0.8333, 0.3467], ["H", 0.0, 0.3333, 0.3467], ["Si", 0.0023, 0.5041, 0.0004], ["Si", 0.1684, 0.8359, 0.0], ["Si", 0.9987, 0.9994, 0.9996], ["Si", 0.1672, 0.337, 0.0004], ["Si", 0.3342, 0.6684, 0.0005], ["Si", 0.335, 0.1747, 0.9986], ["Si", 0.5038, 0.5032, 0.0001], ["Si", 0.6697, 0.8376, 0.9995], ["Si", 0.499, 0.003, 0.9986], ["Si", 0.6687, 0.3359, 0.9992], ["Si", 0.8342, 0.6685, 0.0022], ["Si", 0.8387, 0.1693, 0.9986], ["C", 0.169, 0.67, 0.0144], ["C", 0.3338, 0.0051, 0.0126], ["C", 0.1665, 0.1691, 0.013], ["C", 0.3354, 0.5022, 0.0136], ["C", 0.5011, 0.8368, 0.0128], ["C", 0.5019, 0.3362, 0.0139], ["C", 0.6681, 0.6702, 0.0144], ["C", 0.8345, 0.0023, 0.014], ["C", 0.6686, 0.1672, 0.0123], ["C", 0.8351, 0.5016, 0.0141], ["C", 0.0026, 0.8353, 0.014], ["C", 0.0017, 0.3374, 0.0137], ["Si", 0.1669, 0.6672, 0.056], ["Si", 0.3334, 0.0012, 0.0552], ["Si", 0.1667, 0.1671, 0.0554], ["Si", 0.3336, 0.5002, 0.0557], ["Si", 0.5004, 0.8343, 0.0553], ["Si", 0.5002, 0.3336, 0.0555], ["Si", 0.6667, 0.6672, 0.056], ["Si", 0.8333, 0.0004, 0.0556], ["Si", 0.6668, 0.1661, 0.0549], ["Si", 0.8335, 0.4998, 0.0559], ["Si", 0.0008, 0.8338, 0.0559], ["Si", 0.0001, 0.3339, 0.0556], ["C", 0.1667, 0.5, 0.0697], ["C", 0.3333, 0.8333, 0.0697], ["C", 0.1667, 1.0, 0.0697], ["C", 0.3333, 0.3333, 0.0697], ["C", 0.5, 0.6667, 0.0697], ["C", 0.5, 0.1667, 0.0697], ["C", 0.6667, 0.5, 0.0697], ["C", 0.8333, 0.8333, 0.0697], ["C", 0.6667, 1.0, 0.0697], ["C", 0.8333, 0.3333, 0.0697], ["C", 0.0, 0.6667, 0.0697], ["C", 0.0, 0.1667, 0.0697], ["Si", 0.1667, 0.5, 0.1117], ["Si", 0.3333, 0.8333, 0.1117], ["Si", 0.1667, 1.0, 0.1117], ["Si", 0.3333, 0.3333, 0.1117], ["Si", 0.5, 0.6667, 0.1117], ["Si", 0.5, 0.1667, 0.1117], ["Si", 0.6667, 0.5, 0.1117], ["Si", 0.8333, 0.8333, 0.1117], ["Si", 0.6667, 1.0, 0.1117], ["Si", 0.8333, 0.3333, 0.1117], ["Si", 0.0, 0.6667, 0.1117], ["Si", 0.0, 0.1667, 0.1117], ["C", 0.1667, 0.6667, 0.1257], ["C", 0.3333, 0.0, 0.1257], ["C", 0.1667, 0.1667, 0.1257], ["C", 0.3333, 0.5, 0.1257], ["C", 0.5, 0.8333, 0.1257], ["C", 0.5, 0.3333, 0.1257], ["C", 0.6667, 0.6667, 0.1257], ["C", 0.8333, 0.0, 0.1257], ["C", 0.6667, 0.1667, 0.1257], ["C", 0.8333, 0.5, 0.1257], ["C", 0.0, 0.8333, 0.1257], ["C", 0.0, 0.3333, 0.1257], ["Si", 0.1667, 0.6667, 0.1675], ["Si", 0.3333, 0.0, 0.1675], ["Si", 0.1667, 0.1667, 0.1675], ["Si", 0.3333, 0.5, 0.1675], ["Si", 0.5, 0.8333, 0.1675], ["Si", 0.5, 0.3333, 0.1675], ["Si", 0.6667, 0.6667, 0.1675], ["Si", 0.8333, 0.0, 0.1675], ["Si", 0.6667, 0.1667, 0.1675], ["Si", 0.8333, 0.5, 0.1675], ["Si", 0.0, 0.8333, 0.1675], ["Si", 0.0, 0.3333, 0.1675], ["C", 1.0, 0.5, 0.1814], ["C", 0.1667, 0.8333, 0.1814], ["C", 0.0, 0.0, 0.1814], ["C", 0.1667, 0.3333, 0.1814], ["C", 0.3333, 0.6667, 0.1814], ["C", 0.3333, 0.1667, 0.1814], ["C", 0.5, 0.5, 0.1814], ["C", 0.6667, 0.8333, 0.1814], ["C", 0.5, 1.0, 0.1814], ["C", 0.6667, 0.3333, 0.1814], ["C", 0.8333, 0.6667, 0.1814], ["C", 0.8333, 0.1667, 0.1814], ["Si", 1.0, 0.5, 0.2234], ["Si", 0.1667, 0.8333, 0.2234], ["Si", 0.0, 0.0, 0.2234], ["Si", 0.1667, 0.3333, 0.2234], ["Si", 0.3333, 0.6667, 0.2234], ["Si", 0.3333, 0.1667, 0.2234], ["Si", 0.5, 0.5, 0.2234], ["Si", 0.6667, 0.8333, 0.2234], ["Si", 0.5, 1.0, 0.2234], ["Si", 0.6667, 0.3333, 0.2234], ["Si", 0.8333, 0.6667, 0.2234], ["Si", 0.8333, 0.1667, 0.2234], ["C", 0.1667, 0.6667, 0.2374], ["C", 0.3333, 0.0, 0.2374], ["C", 0.1667, 0.1667, 0.2374], ["C", 0.3333, 0.5, 0.2374], ["C", 0.5, 0.8333, 0.2374], ["C", 0.5, 0.3333, 0.2374], ["C", 0.6667, 0.6667, 0.2374], ["C", 0.8333, 0.0, 0.2374], ["C", 0.6667, 0.1667, 0.2374], ["C", 0.8333, 0.5, 0.2374], ["C", 0.0, 0.8333, 0.2374], ["C", 0.0, 0.3333, 0.2374], ["H", 0.1667, 0.6667, 0.2611], ["H", 0.3333, 0.0, 0.2611], ["H", 0.1667, 0.1667, 0.2611], ["H", 0.3333, 0.5, 0.2611], ["H", 0.5, 0.8333, 0.2611], ["H", 0.5, 0.3333, 0.2611], ["H", 0.6667, 0.6667, 0.2611], ["H", 0.8333, 0.0, 0.2611], ["H", 0.6667, 0.1667, 0.2611], ["H", 0.8333, 0.5, 0.2611], ["H", 0.0, 0.8333, 0.2611], ["H", 0.0, 0.3333, 0.2611], ["O", 0.1617, 0.8363, 0.6434], ["Ga", 0.84, 0.3402, 0.7346], ["O", 0.6289, 0.6999, 0.9082], ["O", 0.0291, 0.4101, 0.908], ["O", 0.8184, 0.3378, 0.6924], ["O", 0.4344, 0.9435, 0.7688], ["O", 0.4734, 0.8863, 0.9065], ["O", 0.1803, 0.9812, 0.8008], ["O", 0.7679, 0.7071, 0.7505], ["O", 0.9611, 0.0757, 0.8081], ["O", 0.2765, 0.7128, 0.706], ["O", 0.4562, 0.3513, 0.9099], ["O", 0.0627, 0.6665, 0.8052], ["Ga", 0.9547, 0.1014, 0.9398], ["Y", 0.2258, 0.3514, 0.7525], ["Ga", 0.0016, 0.6718, 0.9438], ["O", 0.2463, 0.3115, 0.8021], ["O", 0.3268, 0.5808, 0.7664], ["Ga", 0.1512, 0.0417, 0.7232], ["O", 0.0665, 0.1091, 0.749], ["O", 0.1692, 0.3457, 0.9632], ["Ga", 0.646, 0.8824, 0.9004], ["O", 0.1265, 0.1642, 0.9158], ["O", 0.6839, 0.3318, 0.6447], ["Ga", 0.486, 0.1728, 0.7161], ["Ga", 0.8534, 0.5768, 0.7974], ["Ga", 0.7254, 0.7323, 0.674], ["Y", 0.5505, 0.6881, 0.7513], ["O", 0.8198, 0.6564, 0.6449], ["O", 0.8128, 0.0615, 0.9091], ["O", 0.0613, 0.8343, 0.7365], ["Ga", 0.9034, 0.1941, 0.7899], ["Ga", 0.6804, 0.1788, 0.6679], ["O", 0.7976, 0.4043, 0.8177], ["Ga", 0.5638, 0.3748, 0.7709], ["O", 0.1261, 0.1285, 0.6865], ["O", 0.4537, 0.2932, 0.6915], ["Ga", 0.6281, 0.0188, 0.772], ["O", 0.2483, 0.9776, 0.6945], ["Ga", 0.1706, 0.9984, 0.6595], ["O", 0.3422, 0.1957, 0.962], ["Ga", 0.3838, 0.9414, 0.8762], ["O", 0.8606, 0.1734, 0.9628], ["Ga", 0.814, 0.5103, 0.8884], ["O", 0.9921, 0.9885, 0.9638], ["O", 0.1875, 0.6822, 0.9172], ["Y", 0.9183, 0.907, 0.7735], ["Ga", 0.9679, 0.4172, 0.8336], ["O", 0.0003, 0.9849, 0.6407], ["Ga", 0.3516, 0.0511, 0.7796], ["O", 0.2993, 0.4236, 0.6992], ["Ga", 0.1437, 0.6049, 0.8786], ["Y", 0.4752, 0.8266, 0.6768], ["O", 0.0142, 0.519, 0.9635], ["Ga", 0.8624, 0.2547, 0.8968], ["O", 0.8415, 0.9058, 0.6931], ["O", 0.3208, 0.6619, 0.646], ["O", 0.2598, 0.2394, 0.8553], ["O", 0.6356, 0.2975, 0.7425], ["Ga", 0.1664, 0.5012, 0.9383], ["O", 0.3115, 0.4845, 0.9161], ["O", 0.964, 0.5492, 0.8625], ["O", 0.1603, 0.4851, 0.8491], ["Ga", 0.1581, 0.7887, 0.7053], ["Ga", 0.3095, 0.3118, 0.6666], ["O", 0.539, 0.076, 0.8543], ["Ga", 0.5089, 0.4797, 0.7043], ["O", 0.8341, 0.6692, 0.9654], ["O", 0.5134, 0.5131, 0.9637], ["O", 0.1587, 0.3276, 0.6451], ["O", 0.833, 0.1455, 0.648], ["O", 0.9832, 0.6284, 0.6964], ["Ga", 0.9369, 0.0635, 0.67], ["O", 0.6712, 0.8839, 0.8588], ["O", 0.7182, 0.565, 0.6957], ["Ga", 0.4706, 0.5173, 0.8935], ["O", 0.2311, 0.7925, 0.8569], ["Ga", 0.1903, 0.0936, 0.8851], ["O", 0.085, 0.9648, 0.8544], ["O", 0.8888, 0.5274, 0.756], ["O", 0.4754, 0.4749, 0.6459], ["O", 0.4786, 0.9968, 0.9615], ["Y", 0.6807, 0.6874, 0.8387], ["Ga", 0.3439, 0.8253, 0.9413], ["Y", 0.5927, 0.303, 0.84], ["O", 0.8896, 0.7595, 0.8145], ["O", 0.6446, 0.5201, 0.7997], ["O", 0.6742, 0.5145, 0.865], ["O", 0.6685, 0.3348, 0.9637], ["Ga", 0.702, 0.0588, 0.8447], ["O", 0.9894, 0.4986, 0.6452], ["Ga", 0.8337, 0.5036, 0.6683], ["O", 0.451, 0.5518, 0.8536], ["Y", 0.5244, 0.2047, 0.9307], ["O", 0.8983, 0.6643, 0.9121], ["O", 0.0259, 0.3866, 0.7947], ["Y", 0.1385, 0.4922, 0.6831], ["Ga", 0.2768, 0.4115, 0.8378], ["O", 0.5561, 0.6844, 0.7005], ["O", 0.3275, 0.0481, 0.899], ["O", 0.4753, 0.4477, 0.7461], ["Ga", 0.0952, 0.8199, 0.8311], ["O", 0.6856, 0.8811, 0.7757], ["O", 0.3255, 0.6667, 0.9635], ["Ga", 0.1471, 0.122, 0.8221], ["O", 0.7183, 0.3095, 0.8974], ["O", 0.7158, 0.116, 0.8066], ["Ga", 0.6747, 0.6721, 0.9473], ["O", 0.3334, 0.1263, 0.7433], ["Y", 0.1371, 0.596, 0.7672], ["Ga", 0.868, 0.6489, 0.7275], ["O", 0.055, 0.4179, 0.7313], ["O", 0.5255, 0.0107, 0.644], ["O", 0.8679, 0.2316, 0.8559], ["O", 0.6514, 0.814, 0.6453], ["O", 0.3171, 0.1635, 0.6419], ["O", 0.8024, 0.1659, 0.7533], ["O", 0.4753, 0.2235, 0.7981], ["Ga", 0.298, 0.3164, 0.9364], ["O", 0.1678, 0.8249, 0.9627], ["O", 0.5609, 0.064, 0.6992], ["O", 0.6732, 0.8303, 0.9631]]}, "definitions": "The barrier for holes is the channel's valence edge less the insulator's, and that for electrons is the insulator's conduction edge less the channel's. By our own rule, the glass's valence edge passes over one filled level for every 20 anions, which in oxides usually puts it 0.2 to 0.7 eV under the highest, and with nitrogen can put it further. Its conduction edge passes over up to as many empty levels that are spread over fewer than ten atoms.", "run_times": ["r²SCAN and HSE06 on the channel's crystal (8 atoms): 8 s on 16 vCPUs (Intel Xeon).", "melt, quench and vibrations of the glass with PET-MAD, 6 runs (115 atoms): 2,628 to 3,649 s each on 4 vCPUs (AMD EPYC).", "r²SCAN relaxation of the glass in the DFT code, 6 runs (115 atoms): 201 to 495 s each on 16 vCPUs (AMD EPYC).", "levels of the glass in the DFT code, once with HSE06 and twice with dielectric-dependent PBE0, 6 runs (115 atoms): 337 to 720 s each on 16 vCPUs (AMD EPYC, Intel Xeon).", "melt and quench of the insulator on the channel with PET-MAD, 10 runs (290 atoms): 922 to 2,037 s each on 16 vCPUs (AMD EPYC, Intel Xeon).", "r²SCAN relaxation of the stack in the DFT code, 10 runs (386 atoms): 173 to 498 s each on 16 vCPUs (AMD EPYC, Intel Xeon)."]}